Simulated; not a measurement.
{"formula": "V3Si2O8", "space_group": "Pc", "property": "band gap", "method": {"name": "HSE06, without phonons or spin–orbit coupling", "program": "dft", "known_error": "In our tests on seven magnetic oxides of Ti or V, HSE06's gap was 0.9 to 2.2 eV wider than the measured one."}, "notes": ["HSE06 can hold up moments and open a false gap in a compound that is really a metal, as many with one d electron or a mixed valence are.", "Coordinates of k are in the reciprocal axes of the conventional cell.", "The remaining notes are on the crystal's structure and ground state.", "r²SCAN+U can choose the wrong magnetic order, or give one to a crystal that really has none.", "With a U, an order of the d orbitals can distort a crystal far more than it really does."], "structure": {"cell": {"a": 6.258, "b": 8.033, "c": 5.877, "beta": 117.11}, "sites": [["V", "2a", 0, 0.0003, 0], ["V", "2a", 0.2698, 0.2537, 0.3781], ["V", "2a", 0.5235, 0.4975, 0.2573], ["Si", "2a", 0.012, 0.3614, 0.7508], ["Si", "2a", 0.5136, 0.135, 0.0011], ["O", "2a", 0.0246, 0.2456, 0.5284], ["O", "2a", 0.0277, 0.2455, 0.9855], ["O", "2a", 0.2493, 0.4912, 0.867], ["O", "2a", 0.275, 0.0038, 0.8875], ["O", "2a", 0.5043, 0.2501, 0.7708], ["O", "2a", 0.5088, 0.2478, 0.228], ["O", "2a", 0.7586, 0.022, 0.1228], ["O", "2a", 0.7694, 0.4737, 0.6337]], "relaxed_in": "r²SCAN+U (U = 1 eV on V)", "starting_structure": "a calculated one from the Alexandria database"}, "values": {"band_gap_eV": 1.7, "gap_type": "direct", "valence_top_at": "zone-boundary point k = (0, 0.5, 0.5)", "conduction_bottom_at": "zone-boundary point k = (0, 0.5, 0.5)", "least_direct_gap_eV": 1.7, "sizes_of_the_largest_moments_within_atomic_spheres_μB": {"V": 1.97}}, "ground_state": {"method": "r²SCAN+U", "program": "dft", "energy_above_hull_meV_per_atom": 26, "band_gap_eV": 0.6, "magnetic_order": "antiferromagnetic"}, "notes_on_the_results": {"notes": ["The valence bands are as high at the zone-boundary point k = (0, 0, 0.5), to within 0.01 eV.", "The remaining notes are on the crystal's structure and ground state.", "The crystal's relaxation began in space group Cmce with 26 atoms in the primitive cell, and didn't keep that symmetry."]}, "run_times": {"this_property": ["HSE06 single point with band energies (26 atoms, 32 k-points, bands at 5 k-points, spin-polarised): 2.4 min on 16 vCPUs (AMD EPYC)."]}}